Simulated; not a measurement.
{"formula": "Na2W2O7", "space_group": "Cmce", "property": "relaxed structure and ground state", "method": {"name": "PBE+D3", "program": "dft", "in_general": "The crystal is relaxed with density functional theory in a plane-wave PAW code, using PBE+D3, with spin. That is PBE, a GGA functional, with the D3(BJ) correction for dispersion forces. DFT starts from a learned potential's guess (PET-MAD or PET-OMat) where that lies near the starting structure, and from the starting structure too where the guess goes far. A few collinear magnetic orders are tried wherever a moment survives, and the relaxation keeps the starting symmetry unless such an order lowers it. All this is at 0 K, for perfectly ordered crystals, without zero-point energy, spin–orbit coupling or a Hubbard U."}, "caution": "Some of these results are doubtful; see the notes after them.", "structure": {"cell": {"a": 7.255, "b": 12.026, "c": 14.82}, "sites": [["Na", "8d", 0.2508, 0, 0], ["Na", "8f", 0, 0.1679, 0.3427], ["W", "8e", 0.25, 0.4124, 0.25], ["W", "8f", 0, 0.2483, 0.5852], ["O", "8f", 0, 0.1225, 0.0294], ["O", "8f", 0, 0.1247, 0.7816], ["O", "8f", 0, 0.1412, 0.5021], ["O", "16g", 0.2023, 0.0043, 0.3388], ["O", "16g", 0.2027, 0.2345, 0.6559]], "relaxed_in": "PBE+D3", "starting_structure": "a measured one from the Crystallography Open Database", "before_relaxation": {"space_group": "Cmce", "cell": {"a": 7.216, "b": 11.899, "c": 14.716}, "sites": [["Na", "8d", 0.2493, 0, 0], ["Na", "8f", 0, 0.1741, 0.3443], ["W", "8e", 0.25, 0.4139, 0.25], ["W", "8f", 0, 0.2469, 0.5854], ["O", "8f", 0, 0.1245, 0.0289], ["O", "8f", 0, 0.1256, 0.7816], ["O", "8f", 0, 0.141, 0.5019], ["O", "16g", 0.1991, 0.0073, 0.3361], ["O", "16g", 0.2042, 0.2323, 0.6554]]}}, "values": {"volume_Å3_per_atom": 14.69, "density_g_per_cm3": 5.4, "formation_energy_eV_per_atom": -2.196, "band_gap_eV": 3.89, "least_direct_gap_eV": 3.91, "magnetic_order": "none"}, "measured": ["Measured at an unlisted temperature: a = 7.216 Å, b = 11.899 Å and c = 14.716 Å (Okada et al., Acta Crystallographica B 31, 1200, 1975; COD 2106575). The relaxed volume is 2.3% larger. In the measured cell, the relaxed fractional coordinates put every atom within 0.08 Å of its measured place."], "notes_on_the_results": {"notes": ["Relaxed Na₂W₂O₇: space group Cmce, 44 atoms in the primitive cell, 14.69 Å³ per atom, 5.40 g/cm³", "Neighbours: Na1 has 6 O (2 at 2.38, 2 at 2.41 and 2 at 2.48 Å) [NaO₆ octahedron, angles 80 to 108°]. Na2 has 6 O (1 at 2.38, 4 at 2.46 and 1 at 2.65 Å). W1 has 6 O (2 at 1.75, 2 at 1.93 and 2 at 2.28 Å) [WO₆ octahedron, uneven bonds, angles 78 to 102°]. W2 has 4 O (1 at 1.76, 1 at 1.78 and 2 at 1.81 Å) [WO₄ tetrahedron]. O1 and O4 have 1 W at 1.75 to 1.76 Å and 2 Na at 2.38 to 2.46 Å. O2 has 2 W at 1.93 Å (141° apart) and 1 Na at 2.65 Å. O3 has 1 W at 1.78 Å and 3 Na (1 at 2.38 and 2 at 2.48 Å). O5 has 2 W at 1.81 and 2.28 Å and 1 Na at 2.46 Å. The shortest Na–Na distance is 3.57 Å, W–W 3.60 Å and Na–W 3.71 Å.", "Formation energy: −2.196 eV per atom, from bcc Na (space group Im-3m), bcc W (space group Im-3m) and O₂ molecules.", "D3's coefficients for W aren't steady in this crystal. As its lengths go from 85% to 102%, their change moves D3's energy by 17.3 meV per atom, by the program s-dftd3. In our tests of HSE06+D3, crystals in which it moved by over 8 meV per atom typically came out 2% larger in volume than in r²SCAN+rVV10, and others 3% smaller. So this cell and its energy may be false.", "Magnetism: no moments survive from a start with parallel spins.", "Band gap (PBE+D3): 3.89 eV, indirect, from a point near k = (0.66, 0, 0) to a point near k = (0.49, 0.04, 0.38). At their nearest, the two edges' k-points lie 0.22 Å⁻¹ apart. The least direct gap is 3.91 eV, at a point near k = (0.5, 0.04, 0.41). Here k is in the reciprocal axes of the conventional cell."], "on_the_method": {"caveats": ["D3's coefficients for W aren't steady in this crystal. As its lengths go from 85% to 102%, their change moves D3's energy by 17.3 meV per atom, by the program s-dftd3. In our tests of HSE06+D3, crystals in which it moved by over 8 meV per atom typically came out 2% larger in volume than in r²SCAN+rVV10, and others 3% smaller. So this cell and its energy may be false.", "D3's coefficients change steeply with this crystal's size, which may have given it a false cell, energy, modulus or magnetic order."]}}, "run_times": {"this_calculation": ["The learned potential PET-MAD, first guess at the structure, which DFT may not use (44 atoms): 14 s on 4 vCPUs (AMD EPYC).", "PBE+D3 single point (44 atoms, 16 k-points, spin-polarised): 94 s on 4 vCPUs (Intel Xeon).", "PBE+D3 single point (44 atoms, 60 k-points): 16 s on 16 vCPUs (AMD EPYC).", "PBE+D3 relaxation (44 atoms, 16 k-points, 8 steps): 21 s on 16 vCPUs (AMD EPYC).", "PBE+D3 single point with band energies, 3 runs (44 atoms, 16 k-points): from 12 s (bands at 21 k-points) to 34 s (bands at 48 k-points) on 16 vCPUs, summing to 61 s.", "s-dftd3, D3 dispersion energies at several volumes (44 atoms): 1 s on 4 vCPUs (AMD EPYC).", "Together these used 33 vCPU-minutes."]}}